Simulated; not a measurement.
{"formula": "MnSbO4", "space_group": "I4_1md", "property": "orbital make-up of the electronic states", "method": {"name": "r²SCAN+U (U = 1.7 eV on Mn), with Löwdin's projections of the states", "program": "our DFT code", "known_error": "In our tests on eleven compounds of Cr to Ni, VASP's U, which acts on other orbitals than our DFT code's, gave the d states 1 to 9 points more of the valence edge, in one made the lowest empty state another band's, and moved the d states' centre up by up to 0.4 eV and the anion's p down by up to 0.6 in the five where those were compared, while another choice of orbitals often changes a share by 10 to 60% of itself."}, "notes": ["Our DFT code projects the states on free atoms' orbitals, made orthogonal by Löwdin's method, and our own script averages over energy, so counts and shares are approximate.", "A shell's centre is the mean energy of the middle 80% of its filled states, over all its element's atoms, and its marks are the means around their 10% and 90% points. Its count includes its share of the bonds, so a formally empty shell has one too.", "What a shell has below the lowest energy that is counted, as in the 2s bands of N, O and F, is left out, so its count can be short.", "Energies are from the valence-band top, and states are counted down to −12 eV, or −17 for Sb 5s. A shell may have gaps between its marks, so its centre is a mean and needn't be a level. Weight in a distant band can pull a mark far out, and the centre too.", "The U lowers the filled states of the shell that it acts on and raises the empty ones, so these figures depend on its size.", "The shares of the highest filled and the lowest empty state are means over any states that are degenerate with them. Those within 0.3 eV can differ, since a flatter band nearby can outweigh that state.", "The rest of the states lies in shells that aren't named, such as most elements' outer s, or in no orbital, as between the atoms. Most metals' empty p shells aren't projected on, so their neighbours' counts and shares take in part of that weight.", "These states are calculated without spin–orbit coupling, which would split Sb 5p.", "The remaining notes are on the crystal's structure and ground state.", "In our tests on oxides, the gap in r²SCAN with a U missed measured ones by 0.5 eV on average, and was about as often too wide as too narrow.", "r²SCAN+U can choose the wrong magnetic order, or give one to a crystal that really has none."], "caution": "The crystal's structure or ground state is in some doubt; see the notes after the results.", "values": {"filled_shells": {"Mn 3d": {"electrons_per_atom": 4.9, "centre_eV": -4.09, "lower_mark_eV": -6.3, "upper_mark_eV": -1.3}, "Sb 5s": {"electrons_per_atom": 0.7, "centre_eV": -9.61, "lower_mark_eV": -10.9, "upper_mark_eV": -6.8}, "Sb 5p": {"electrons_per_atom": 1.0, "centre_eV": -6.25, "lower_mark_eV": -8.1, "upper_mark_eV": -3.8}, "O 2p": {"electrons_per_atom": 5.1, "centre_eV": -4.02, "lower_mark_eV": -7.2, "upper_mark_eV": -1.8}}, "shares_within_0.3_eV_of_the_valence_band_top_percent": {"O 2p": 52, "Mn 3d": 43, "Sb 5p": 1, "the rest": 5}, "shares_within_0.3_eV_of_the_conduction_band_bottom_percent": {"Mn 3d": 57, "O 2p": 30, "Sb 5p": 2, "Sb 5s": 2, "the rest": 9}, "shares_of_the_highest_filled_state_percent": {"O 2p": 55, "Mn 3d": 41, "the rest": 4}, "shares_of_the_lowest_empty_state_percent": {"Mn 3d": 56, "O 2p": 31, "Sb 5s": 2, "Sb 5p": 1, "the rest": 9}, "other_spins_edge_below_the_valence_band_top_eV": 1.13, "other_spins_edge_above_the_conduction_band_bottom_eV": 0.91, "top_and_bottom_have_opposite_spins": false}, "structure": {"cell": {"a": 6.464, "c": 6.311}, "sites": [["Mn", "4a", 0, 0, 0], ["Sb", "4a", 0, 0, 0.4839], ["O", "8b", 0, 0.202, 0.2487], ["O", "8b", 0, 0.1926, 0.7307]], "relaxed_in": "r²SCAN+U (U = 1.7 eV on Mn)", "starting_structure": "a calculated one from the Alexandria database"}, "ground_state": {"method": "r²SCAN+U", "program": "our DFT code", "energy_above_hull_meV_per_atom": 12, "magnetic_order": "ferromagnetic"}, "notes_on_the_results": {"notes": ["The remaining notes are on the crystal's structure and ground state.", "The crystal lies 12 meV per atom above another structure of this formula, one built by analogy with a form of CrSbO₄, in space group Cmmm.", "The gap depends on the magnetic order: on the k-points of the final runs in r²SCAN+U, an order with opposed spins at +6.5 meV per Mn has a gap about 0.4 eV wider than the given order's.", "A distortion to a lower symmetry strains the crystal by up to 1.5% and shifts atoms by up to 0.04 Å, which is averaged out in the structure that is given.", "The electrons with a U may settle in several states, and this is the lowest that a search found in this cell.", "r²SCAN+U can leave a compound of trivalent Mn without a gap, and in another magnetic order, where the real one is an insulating antiferromagnet.", "The search for its ground state included starts in which octahedra of Mn had been given a Jahn–Teller distortion, and the lowest state came from those. Other distortions weren't searched for, so the crystal may be unstable against one.", "Its competing phases had fewer starts in their searches, so one with Mn may have a lower state too, which would raise the energy above the hull."]}, "run_times": {"this_property": ["Our DFT code, r²SCAN+U single point with density of states (12 atoms, 7×7×7 k-mesh, 12×12×12 k-mesh for the density of states, spin-polarised): 2.1 min on 16 vCPUs (Intel Xeon)."]}}